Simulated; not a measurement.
{"formula": "Pd12ZnBi3", "space_group": "P4/mmm", "property": "Bader charges", "method": {"name": "r²SCAN, with Bader's analysis of the density", "program": "our DFT code", "known_error": "In our tests on over 100 crystals, our DFT code's and VASP's mean charges of an element differed by 0.01 e in the median, and by about 0.3 e at most, in perchlorates, where our DFT code's match a calculation with all the electrons."}, "notes": ["Sites are numbered by element in the order of the structure's list, and are given only where an element's atoms differ by 0.05 e or more.", "A Bader charge is not an oxidation state: in a salt it's usually smaller, and in an alloy it also counts how the atoms share the space.", "Our own script averages the atoms' charges, and gives any maximum of the density on a bond between two like atoms of a non-metal or metalloid to those atoms.", "Electrons between the atoms, as in an electride, count as an atom's unless the density has a maximum there.", "The values leave out spin–orbit coupling."], "structure": {"cell": {"a": 4.065, "c": 16.018}, "sites": [["Pd", "1a", 0, 0, 0], ["Pd", "1b", 0, 0, 0.5], ["Pd", "2g", 0, 0, 0.2476], ["Pd", "4i", 0, 0.5, 0.1139], ["Pd", "4i", 0, 0.5, 0.3719], ["Zn", "1c", 0.5, 0.5, 0], ["Bi", "1d", 0.5, 0.5, 0.5], ["Bi", "2h", 0.5, 0.5, 0.2353]], "relaxed_in": "r²SCAN", "starting_structure": "a calculated one from the Alexandria database"}, "values": {"mean_charges_e": {"Pd": -0.22, "Zn": 0.53, "Bi": 0.7}, "charges_of_unlike_sites_e": {"Pd1": -0.18, "Pd2": -0.23, "Pd3": -0.23, "Pd4": -0.24, "Pd5": -0.21}, "mean_basin_volumes_Å3": {"Pd": 16.4, "Zn": 11.7, "Bi": 18.5}}, "ground_state": {"method": "r²SCAN", "program": "our DFT code", "energy_above_hull_meV_per_atom": 3, "magnetic_order": "none"}, "run_times": {"this_property": ["Our DFT code, r²SCAN single point with Bader charges (16 atoms, 768 k-points): 23 s on 16 vCPUs (AMD EPYC)."]}}